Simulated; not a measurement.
{"formula": "Ba2InZrO6", "space_group": "P4/mmm", "property": "electric field gradients and quadrupole couplings", "method": {"name": "r²SCAN", "program": "dft", "known_error": "In our tests on 74 crystals, none a known magnet or with a U, 83 quadrupole couplings lay typically 10% from the measured ones, but small ones can be far off, and in four salts with nearly degenerate d orbitals Fe's Mössbauer splittings were mostly 1.6 to 3 times too large."}, "notes": ["The gradients are for atoms at rest. Vzz is the tensor's principal value of largest size. A coupling is the size of eQVzz/h, for the isotope's tabulated quadrupole moment Q (Stone, IAEA, INDC(NDS)-0833, 2021). A site's number counts its element's sites in the structure's order.", "Spin–orbit coupling is left out, which can move the gradients at and beside In. In our tests it moved some heavy elements' by next to nothing, and Bi's in Bi₂Se₃ by over half.", "The gradients are those of the magnetic state, whose order, uneven filling of the orbitals or slight distortion can give a site a gradient or an asymmetry that the structure's symmetry forbids. Where it makes a site's atoms differ, the largest is given. An NQR line leaves out the hyperfine field of that order, which would split it.", "The remaining notes are on the crystal's structure and ground state.", "r²SCAN can give a metal moments that are too large, or that the real one lacks, and can choose the wrong order."], "caution": "Some of these results are doubtful; see the notes after them.", "values": {"sites": {"Ba": {"Vzz_1e21_V_per_m2": -0.11, "asymmetry": 0.0, "isotope": "137Ba", "quadrupole_coupling_size_MHz": 0.618, "highest_NQR_line_MHz": 0.309}, "In": {"Vzz_1e21_V_per_m2": 1.24, "asymmetry": 0.0, "Vzz_axis": "along c (towards a neighbouring O)", "isotope": "115In", "quadrupole_coupling_size_MHz": 23.2, "highest_NQR_line_MHz": 3.87}, "Zr": {"Vzz_1e21_V_per_m2": null}, "O1": {"Vzz_1e21_V_per_m2": -2.06, "asymmetry": 0.47, "isotope": "17O", "quadrupole_coupling_size_MHz": 1.27, "highest_NQR_line_MHz": 0.367}, "O2": {"Vzz_1e21_V_per_m2": 9.31, "asymmetry": 0.27, "isotope": "17O", "quadrupole_coupling_size_MHz": 5.76, "highest_NQR_line_MHz": 1.71}, "O3": {"Vzz_1e21_V_per_m2": 3.18, "asymmetry": 0.0, "isotope": "17O", "quadrupole_coupling_size_MHz": 1.97, "highest_NQR_line_MHz": 0.591}}}, "structure": {"cell": {"a": 4.219, "c": 8.438}, "sites": [["Ba", "2g", 0, 0, 0.2433], ["In", "1c", 0.5, 0.5, 0], ["Zr", "1d", 0.5, 0.5, 0.5], ["O", "2e", 0, 0.5, 0.5], ["O", "2f", 0, 0.5, 0], ["O", "2h", 0.5, 0.5, 0.2552]], "relaxed_in": "r²SCAN", "starting_structure": "a calculated one from the Alexandria database"}, "ground_state": {"method": "r²SCAN", "program": "dft", "energy_above_hull_meV_per_atom": 68, "magnetic_order": "ferromagnetic"}, "notes_on_the_results": {"notes": ["In 10²¹ V/m², Vzz comes out as −0.64 (asymmetry 0.00) at Zr. That isn't given as a value, since it changes much with the k-points.", "At In, a coarser mesh of k-points changes the gradient by 7%.", "By Löwdin's projections, In's p orbital along the axis of Vzz holds 0.43 electrons, and the two across it 0.43 each on average. These counts move charge from anions to cations, so they compare only between sites with like neighbours, and to about 0.03 electron. In our tests an imbalance of under 0.2 electron followed the gradient poorly.", "At Ba, O1, O2 and O3, a coarser mesh of k-points may change the gradient by up to a quarter, or by 0.04 × 10²¹ V/m² where it is small.", "The remaining notes are on the crystal's structure and ground state.", "The crystal's carriers and moments are those of holes in its anions' p bands. A functional without exact exchange spreads such holes too far, and so can a hybrid on the same symmetric structure. A real crystal would probably trap them, on single anions or in bonds between two, and not be a magnetic metal."]}, "run_times": {"this_property": ["r²SCAN single point with electric field gradients, 2 runs (10 atoms, spin-polarised): 24 s (1,210 k-points) and 39 s (2,700 k-points) on 16 vCPUs (AMD EPYC).", "r²SCAN single point (10 atoms, 576 k-points, spin-polarised): 30 s on 4 vCPUs (AMD EPYC).", "Together these used 19 vCPU-minutes."]}}